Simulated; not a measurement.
{"formula": "BaCaGa4O8", "space_group": "Imm2", "property": "Raman spectrum", "method": {"name": "harmonic modes at Γ, from force constants, Born charges and Raman tensors by perturbation theory in r²SCAN, with Placzek's formula for a powder's areas at 532 nm and 300 K, off resonance", "program": "The DFT code, with our own scripts for the modes, their symmetries and their areas", "known_error": "In our tests on 40 insulators, half of 110 measured Raman lines were met within 1.4%, and nine in ten within 7%; the line of largest area was the one that is measured strongest in 8 of 10 crystals (whose spectra we took from memory), and no efficiency was set against a measured one."}, "notes": ["Strongest means of largest area. Widths aren't calculated, and a narrow line may stand taller.", "Only a few kinds of bond are examined in naming a mode's motion, so it may also stretch others.", "Stability away from Γ wasn't calculated.", "The remaining notes are on the crystal's structure and ground state.", "The gap in r²SCAN is typically 20 to 30% too narrow, by our tests."], "structure": {"cell": {"a": 8.235, "b": 9.185, "c": 5.159}, "sites": [["Ba", "2a", 0, 0, 0], ["Ca", "2b", 0, 0.5, 0.4207], ["Ga", "8e", 0.2084, 0.3325, 0.9495], ["O", "4c", 0.1925, 0, 0.5633], ["O", "4d", 0, 0.3262, 0.0786], ["O", "8e", 0.2047, 0.3345, 0.5918]], "relaxed_in": "r²SCAN", "starting_structure": "a measured one from the Crystallography Open Database"}, "values": {"lines_allowed_by_symmetry": 39, "strongest_line_cm-1": 520, "strongest_line_percent_of_area": 43, "strongest_line_efficiency_1e-9_per_cm_per_sr": 86, "total_efficiency_1e-9_per_cm_per_sr": 200, "lines": [{"frequency_cm-1": 81, "symmetry": "A1", "area_percent_of_strongest": 3, "kinetic_energy_and_motion": "Ba 76%"}, {"frequency_cm-1": 89, "symmetry": "B2", "area_percent_of_strongest": 1, "kinetic_energy_and_motion": "Ba 66%"}, {"frequency_cm-1": 100, "symmetry": "B1", "area_percent_of_strongest": 1, "kinetic_energy_and_motion": "Ba 67%, Ga 18%"}, {"frequency_cm-1": 128, "symmetry": "A2", "area_percent_of_strongest": "<1", "kinetic_energy_and_motion": "Ga 84%, O 16%"}, {"frequency_cm-1": 129, "symmetry": "B1", "area_percent_of_strongest": 4, "kinetic_energy_and_motion": "O 47%, Ca 39%"}, {"frequency_cm-1": 140, "symmetry": "A1", "area_percent_of_strongest": 3, "kinetic_energy_and_motion": "O 64%, Ga 20%, Ca 16%"}, {"frequency_cm-1": 143, "symmetry": "A2", "area_percent_of_strongest": "<1", "kinetic_energy_and_motion": "Ga 88%"}, {"frequency_cm-1": 157, "symmetry": "B2", "area_percent_of_strongest": 3, "kinetic_energy_and_motion": "Ga 42%, O 37%"}, {"frequency_cm-1": 173, "symmetry": "B2", "area_percent_of_strongest": "<1", "kinetic_energy_and_motion": "O 84%"}, {"frequency_cm-1": 184, "symmetry": "A2", "area_percent_of_strongest": 3, "kinetic_energy_and_motion": "Ga 80%, O 20%"}, {"frequency_cm-1": 191, "symmetry": "B1", "area_percent_of_strongest": "<1", "kinetic_energy_and_motion": "Ga 46%, O 43%"}, {"frequency_cm-1": 206, "symmetry": "A1", "area_percent_of_strongest": 3, "kinetic_energy_and_motion": "O 39%, Ca 32%, Ga 30%"}, {"frequency_cm-1": 219, "symmetry": "B2", "area_percent_of_strongest": "<1", "kinetic_energy_and_motion": "Ca 51%, Ga 25%, O 24%"}, {"frequency_cm-1": 231, "symmetry": "A2", "area_percent_of_strongest": 11, "kinetic_energy_and_motion": "O 93%"}, {"frequency_cm-1": 239, "symmetry": "A1", "area_percent_of_strongest": 7, "kinetic_energy_and_motion": "O 54%, Ga 44%"}, {"frequency_cm-1": 239, "symmetry": "B1", "area_percent_of_strongest": 2, "kinetic_energy_and_motion": "O 37%, Ga 33%, Ca 30%"}, {"frequency_cm-1": 254, "symmetry": "B2", "area_percent_of_strongest": "<1", "kinetic_energy_and_motion": "Ga 64%, O 23%"}, {"frequency_cm-1": 265, "symmetry": "B1", "area_percent_of_strongest": 2, "kinetic_energy_and_motion": "Ga 61%, O 33%"}, {"frequency_cm-1": 266, "symmetry": "A1", "area_percent_of_strongest": 9, "kinetic_energy_and_motion": "Ca 38%, O 31%, Ga 30%"}, {"frequency_cm-1": 297, "symmetry": "A1", "area_percent_of_strongest": 2, "kinetic_energy_and_motion": "O 62%, Ga 35%"}, {"frequency_cm-1": 306, "symmetry": "B1", "area_percent_of_strongest": 3, "kinetic_energy_and_motion": "O 60%, Ga 30%"}, {"frequency_cm-1": 338, "symmetry": "A1", "area_percent_of_strongest": 9, "kinetic_energy_and_motion": "O 81%, Ga 19%"}, {"frequency_cm-1": 343, "symmetry": "B2", "area_percent_of_strongest": "<1", "kinetic_energy_and_motion": "O 73%, Ga 19%"}, {"frequency_cm-1": 423, "symmetry": "A1", "area_percent_of_strongest": 18, "kinetic_energy_and_motion": "O 76%, Ga 24%"}, {"frequency_cm-1": 424, "symmetry": "B2", "area_percent_of_strongest": 4, "kinetic_energy_and_motion": "O 62%, Ga 38%"}, {"frequency_cm-1": 485, "symmetry": "A2", "area_percent_of_strongest": 5, "kinetic_energy_and_motion": "O 88%; stretches Ga–O"}, {"frequency_cm-1": 514, "symmetry": "B1", "area_percent_of_strongest": 18, "kinetic_energy_and_motion": "O 78%, Ga 22%; stretches Ga–O"}, {"frequency_cm-1": 520, "symmetry": "A1", "area_percent_of_strongest": 100, "kinetic_energy_and_motion": "O 94%; stretches Ga–O"}, {"frequency_cm-1": 541, "symmetry": "B2", "area_percent_of_strongest": 2, "kinetic_energy_and_motion": "O 79%, Ga 21%; stretches Ga–O"}, {"frequency_cm-1": 543, "symmetry": "A1", "area_percent_of_strongest": 4, "kinetic_energy_and_motion": "O 79%, Ga 21%; stretches Ga–O"}, {"frequency_cm-1": 554, "symmetry": "B1", "area_percent_of_strongest": "<1", "kinetic_energy_and_motion": "O 79%, Ga 21%; stretches Ga–O"}, {"frequency_cm-1": 642, "symmetry": "A2", "area_percent_of_strongest": 3, "kinetic_energy_and_motion": "O 88%; stretches Ga–O"}, {"frequency_cm-1": 651, "symmetry": "B2", "area_percent_of_strongest": 1, "kinetic_energy_and_motion": "O 89%; stretches Ga–O"}, {"frequency_cm-1": 666, "symmetry": "B1", "area_percent_of_strongest": 1, "kinetic_energy_and_motion": "O 93%; stretches Ga–O"}, {"frequency_cm-1": 668, "symmetry": "A1", "area_percent_of_strongest": 4, "kinetic_energy_and_motion": "O 90%; stretches Ga–O"}, {"frequency_cm-1": 669, "symmetry": "A2", "area_percent_of_strongest": 2, "kinetic_energy_and_motion": "O 88%; stretches Ga–O"}, {"frequency_cm-1": 708, "symmetry": "B2", "area_percent_of_strongest": "<1", "kinetic_energy_and_motion": "O 97%; stretches Ga–O"}, {"frequency_cm-1": 770, "symmetry": "B1", "area_percent_of_strongest": 2, "kinetic_energy_and_motion": "O 95%; stretches Ga–O"}, {"frequency_cm-1": 781, "symmetry": "A2", "area_percent_of_strongest": "<1", "kinetic_energy_and_motion": "O 94%; stretches Ga–O"}], "optical_modes_by_where_symmetry_allows_them": {"Raman": "8A2", "Raman and infrared": "11A1 + 10B1 + 10B2"}, "mean_electronic_permittivity": 3.32}, "ground_state": {"method": "r²SCAN", "program": "dft", "energy_above_hull_meV_per_atom": 0, "magnetic_order": "none"}, "notes_on_the_results": {"notes": ["In the vibration at 520 cm⁻¹, with the largest move of an atom taken as 0.1 Å, the first-order changes of length include −0.01 to +0.07 Å for Ga–O (1.84 to 1.85 Å long), −0.09 to −0.01 Å for Ca–O (2.38 to 2.44 Å long, and changing most at 2.44) and −0.07 to +0.01 Å for Ba–O (2.75 to 3.02 Å long, and changing most at 2.75).", "Polar modes are given at their transverse frequencies, with only the Raman area that is scattered within about 15 cm⁻¹ of those. Their longitudinal and oblique waves scatter at other frequencies, up to 807 cm⁻¹, and are left out of the lines, the total and the shares."]}, "run_times": {"this_property": ["r²SCAN DFPT Γ-point phonons, permittivity and Born charges with their ground state (14 atoms, 45 k-points, further k-points of its own for the field's response): 32 s on 16 vCPUs (AMD EPYC).", "r²SCAN DFPT Raman tensors and χ⁽²⁾ with their ground state (14 atoms, 3×3×3 k-mesh, 5×5×5 k-mesh for the density and further k-points of its own for the field's response): 45 s on 16 vCPUs (AMD EPYC).", "Together these used 21 vCPU-minutes."]}}